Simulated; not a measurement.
{"formula": "Er(SO4)(OH)", "space_group": "P2_1/c", "property": "a calculation that gave no result", "of": {"calculation": "Bader's analysis"}, "method": {"name": "Bader's analysis, for the crystal as relaxed in r²SCAN", "program": "our DFT code"}, "notes": ["The remaining notes are on the crystal's structure and ground state.", "Er is calculated as trivalent, with its 4f electrons held in the core, so their moment and levels are left out. Its PAW file is pslibrary's, regenerated with an added f projector that was set by agreement with VASP.", "The gap in r²SCAN is usually too narrow, but the 4f levels that are left out, above all Pr's and Tb's, can really lie inside a wide gap, and make the real one narrower still."], "structure": {"cell": {"a": 7.894, "b": 10.875, "c": 10.858, "beta": 132.34}, "sites": [["Er", "4e", 0.2131, 0.0623, 0.3724], ["Er", "4e", 0.2779, 0.5738, 0.5901], ["H", "4e", 0.0428, 0.119, 0.879], ["H", "4e", 0.4484, 0.5868, 0.142], ["S", "4e", 0.1344, 0.1694, 0.6354], ["S", "4e", 0.411, 0.6919, 0.367], ["O", "4e", 0.0306, 0.544, 0.6303], ["O", "4e", 0.0494, 0.5935, 0.9014], ["O", "4e", 0.0991, 0.2006, 0.1592], ["O", "4e", 0.1237, 0.1703, 0.4949], ["O", "4e", 0.2323, 0.6274, 0.3528], ["O", "4e", 0.3171, 0.741, 0.2046], ["O", "4e", 0.3569, 0.1226, 0.7846], ["O", "4e", 0.4045, 0.1051, 0.0733], ["O", "4e", 0.4855, 0.0114, 0.3576], ["O", "4e", 0.4985, 0.7055, 0.9843]], "relaxed_in": "r²SCAN", "starting_structure": "a measured one from the Crystallography Open Database"}, "ground_state": {"method": "r²SCAN", "program": "our DFT code", "energy_above_hull_meV_per_atom": 0, "magnetic_order_without_4f_moments": "none"}, "notes_on_the_results": {"notes": ["Our DFT code has no result, since this run didn't finish."]}, "run_times": {"this_calculation": ["Our DFT code, r²SCAN single point with Bader charges, stopped by an error, 3 runs (64 atoms, 60 k-points): 7.8 to 9.1 min each on 16 vCPUs (AMD EPYC), summing to 25 min."]}}